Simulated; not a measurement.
{"formula": "NaSr2WO6", "space_group": "P2_1/c", "property": "Bader charges", "method": {"name": "r²SCAN, with Bader's analysis of the density", "program": "our DFT code", "known_error": "In our tests on over 100 crystals, our DFT code's and VASP's mean charges of an element differed by 0.01 e in the median, and by about 0.3 e at most, in perchlorates, where our DFT code's match a calculation with all the electrons."}, "notes": ["Sites are numbered by element in the order of the structure's list, and are given only where an element's atoms differ by 0.05 e or more.", "A Bader charge is not an oxidation state: in a salt it's usually smaller, and in an alloy it also counts how the atoms share the space.", "Our own script averages the atoms' charges, and gives any maximum of the density on a bond between two like atoms of a non-metal or metalloid to those atoms.", "Electrons between the atoms, as in an electride, count as an atom's unless the density has a maximum there.", "The values leave out spin–orbit coupling.", "The remaining notes are on the crystal's structure and ground state.", "Without a U, r²SCAN can turn an insulating oxide or halide with moments into a metal.", "r²SCAN can give a metal moments that are too large, or that the real one lacks, and can choose the wrong order."], "caution": "The crystal's structure or ground state is in some doubt; see the notes after the results.", "values": {"mean_charges_e": {"Na": 0.87, "Sr": 1.64, "W": 3.13, "O": -1.21}, "charges_of_unlike_sites_e": {"O1": -1.28, "O2": -1.18, "O3": -1.19}, "mean_basin_volumes_Å3": {"Na": 7.6, "Sr": 16.6, "W": 8.5, "O": 14.9}}, "structure": {"cell": {"a": 5.73, "b": 5.989, "c": 9.822, "beta": 124.43}, "sites": [["Na", "2a", 0, 0, 0], ["Sr", "4e", 0.2272, 0.0583, 0.7444], ["W", "2d", 0.5, 0, 0.5], ["O", "4e", 0.1898, 0.1781, 0.4594], ["O", "4e", 0.2716, 0.7354, 0.4468], ["O", "4e", 0.3675, 0.0329, 0.2735]], "relaxed_in": "r²SCAN", "starting_structure": "a calculated one from the Alexandria database"}, "ground_state": {"method": "r²SCAN", "program": "our DFT code", "energy_above_hull_meV_per_atom": 81, "magnetic_order": "ferromagnetic", "kind_of_order_is_decided_in_this_method": false}, "notes_on_the_results": {"notes": ["The remaining notes are on the crystal's structure and ground state.", "The magnetic order is undecided, since the lowest states are too close to rank with confidence."]}, "run_times": {"this_property": ["Our DFT code, r²SCAN single point with Bader charges (20 atoms, 336 k-points, spin-polarised): 58 s on 16 vCPUs (Intel Xeon)."]}}